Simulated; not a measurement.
{"formula": "AgTaO2F2", "space_group": "P2_1/m", "property": "elastic stiffness", "method": {"name": "r²SCAN, from the stresses under strains of about 1% with the atoms relaxed, at 0 K", "program": "dft", "known_error": "In our tests of r²SCAN on semiconductors and insulators without moments, the bulk modulus was typically 6% from the measured one (167 crystals), and the shear modulus 4%, mostly too high (57)."}, "notes": ["The constants are the independent ones, in Voigt's notation, with x along a and y in the plane of a and b.", "The first three moduli are a polycrystal's, as Hill's means of Reuss's and Voigt's bounds, and they give the sound speeds and the Debye temperature. The hydrostatic bulk modulus is a single crystal's, in the limit of zero pressure. The minimum conductivity is Cahill's estimate of what vibrations alone would carry in the same solid fully disordered, at high temperature, and isn't the crystal's.", "An elastically stable crystal can still have unstable vibrations.", "The values leave out spin–orbit coupling.", "The remaining notes are on the crystal's structure and ground state.", "r²SCAN puts Cu's and Ag's filled d levels too high, so such a compound's gap is typically 0.8 to 1.5 eV too narrow, and can close."], "caution": "Some of these results are doubtful; see the notes after them.", "structure": {"cell": {"a": 6.184, "b": 3.795, "c": 7.375, "beta": 86.86}, "sites": [["Ag", "2e", 0.1228, 0.25, 0.3874], ["Ta", "2e", 0.3448, 0.25, 0.8616], ["O", "2e", 0.1549, 0.25, 0.6881], ["O", "2e", 0.5944, 0.25, 0.0902], ["F", "2e", 0.1421, 0.25, 1.0703], ["F", "2e", 0.6052, 0.25, 0.6981]], "relaxed_in": "r²SCAN", "starting_structure": "a calculated one from the Open Quantum Materials Database"}, "values": {"bulk_modulus_GPa": 69.3, "shear_modulus_GPa": 22.9, "young_modulus_GPa": 61.8, "poisson_ratio": 0.35, "elastically_stable": true, "elastic_constants_GPa": {"C11": 59.9, "C12": 44.7, "C13": 62.6, "C22": 207, "C23": 61.0, "C33": 147, "C44": 11.8, "C55": 18.2, "C66": 27.2, "C15": 7.6, "C25": 10.6, "C35": 18.0, "C46": -2.9}, "density_g_per_cm3": 6.9, "hydrostatic_bulk_modulus_GPa": 55.2, "bulk_modulus_bounds_GPa": [55.2, 83.3], "shear_modulus_bounds_GPa": [18.0, 27.8], "universal_anisotropy_index": 3.2, "bulk_over_shear_modulus": 3.03, "young_moduli_along_x_y_z_GPa": [31.3, 170, 74.9], "linear_compressibilities_along_x_y_z_per_TPa": [16.3, 1.68, 0.13], "longitudinal_sound_speed_km_per_s": 3.8, "transverse_sound_speed_km_per_s": 1.82, "mean_sound_speed_km_per_s": 2.05, "debye_temperature_K": 251, "minimum_lattice_thermal_conductivity_W_per_m_K": 0.7}, "ground_state": {"method": "r²SCAN", "program": "dft", "energy_above_hull_meV_per_atom": 19, "magnetic_order": "none"}, "notes_on_the_results": {"notes": ["The crystal is so anisotropic that its polycrystal's moduli are only a rough guide.", "The remaining notes are on the crystal's structure and ground state.", "The crystal's relaxation moved far from the starting structure."]}, "run_times": {"this_property": ["r²SCAN relaxation in a fixed cell for the elastic constants, 9 runs (12 atoms, 108 k-points): from 7 s (1 step) to 17 s (6 steps) on 16 vCPUs (AMD EPYC), summing to 1.9 min."]}}